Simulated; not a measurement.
{"material": "amorphous Lu₀.₆Sr₀.₄O₀.₇₉N₀.₃₄ on GaN", "family": "amorphous insulators on GaN and silicon carbide", "design": {"channel": "GaN", "host": "Lu", "guest": "Sr", "share": 0.4, "nitrogen": 0.3}, "what": "one cell of amorphous Lu₀.₆Sr₀.₄O₀.₇₉N₀.₃₄", "formula": "Lu28Sr19N16O37", "method": "Quenched from the melt with the learned potential PET-MAD, which also gave the vibrations, and relaxed with its cell in r²SCAN (our DFT code). The gap with vibrations is from one snapshot, so its difference from the gap at rest is noisy. A gap is at Γ. It passes over one filled level for every 20 anions, and up to as many empty ones that are spread over fewer than ten atoms. The optical permittivity is from r²SCAN in VASP.", "check_against_measurements": {"summary": "Barriers for holes were compared with 18 photoemission values from three groups, mostly of simple oxides on GaN. A change of insulator within one group's values was 0.63 eV off, against 1.03 eV for predicting no change, but among the metal oxides alone it was hardly better than predicting no change. Barriers for electrons failed the same check (1.6 eV off, no better than no change), and oxynitrides, the interface's own dipole and the other properties are unchecked.", "properties": {"barrier for holes": {"bar": "missed, with an error in a change of 0.63 eV, where 0.5 was allowed and predicting no change gives 1.03", "least_change_taken_as_resolved": "0.65 eV"}}, "failed": {"barrier for electrons": "an error in a change of 1.63 eV, against a bar of 0.50 and 1.60 for predicting no change"}}, "known_limit": "Against 12 measured cases on GaN and SiC, ten of this method's conduction edges were within about 0.8 eV, as often high as low. MgO's was about 3 eV too low, and that of an oxide of Al and Ti 1.5 eV too high. So a change in the barrier for electrons between insulators was no better than predicting none.", "caveats": ["By our own rule, a cell is partly crystallised if its cations' strongest Bragg peak is over half a perfect crystal's. Glassy ones have 0.15 to 0.4 of it, and some lie between.", "The hybrid's gaps of these glasses can miss those of real films by about 2 eV either way. Silica's is 9.9 eV against a measured 8.9 (Afanas'ev and Stesmans, 2000), and MgO's barriers on GaN are 2.3 eV for holes and 0.1 for electrons, against a measured 1.2 and 2.8 (Supardan and colleagues, 2019)."], "quench_ps": 13.8, "partly_crystallised": false, "density_g_cm3": 7.042, "optical_permittivity_zz": 4.154, "gap_ev": {"r2scan": 1.698, "hse06": 2.399, "dielectric_dependent_pbe0": 3.043, "dielectric_dependent_pbe0_with_vibrations": 2.874}, "cations": {"Lu": {"anions_around": 5.071, "median_bond_angstrom": 2.218}, "Sr": {"anions_around": 5.158, "median_bond_angstrom": 2.563}}, "largest_force_left_ev_angstrom": 0.029, "structure_from_learned_potential": {"lattice_angstrom": [[12.004, 0.0, 0.0], [0.0, 12.004, 0.0], [0.0, 0.0, 12.004]], "sites_fractional": [["O", 0.3918, 0.7004, 0.2296], ["Lu", 0.9983, 0.2607, 0.3265], ["Lu", 0.3809, 0.2506, 0.9078], ["Lu", 0.3409, 0.4633, 0.0098], ["Sr", 0.9941, 0.4324, 0.0882], ["O", 0.0056, 0.2348, 0.1503], ["Sr", 0.3321, 0.9415, 0.8844], ["Lu", 0.8325, 0.203, 0.1181], ["Lu", 0.8517, 0.7149, 0.1808], ["Sr", 0.6631, 0.2193, 0.5001], ["O", 0.5397, 0.091, 0.6178], ["N", 0.2457, 0.61, 0.0105], ["Lu", 0.0255, 0.5827, 0.3596], ["Lu", 0.2451, 0.6059, 0.1999], ["O", 0.7226, 0.4194, 0.5105], ["O", 0.7872, 0.3749, 0.0869], ["O", 0.4106, 0.2129, 0.0818], ["O", 0.4395, 0.8156, 0.5036], ["Lu", 0.3639, 0.4501, 0.6443], ["N", 0.073, 0.7062, 0.201], ["Lu", 0.4949, 0.0696, 0.158], ["Lu", 0.4682, 0.9867, 0.4804], ["O", 0.7727, 0.1678, 0.6845], ["O", 0.8979, 0.1239, 0.9731], ["N", 0.8995, 0.8701, 0.8898], ["Sr", 0.7679, 0.4395, 0.3023], ["O", 0.2221, 0.3273, 0.9903], ["Sr", 0.3846, 0.3102, 0.2896], ["O", 0.1007, 0.7225, 0.4715], ["Lu", 0.9231, 0.5994, 0.8348], ["N", 0.403, 0.0317, 0.3095], ["O", 0.141, 0.9635, 0.2898], ["Lu", 0.5456, 0.4645, 0.474], ["O", 0.3651, 0.4715, 0.1828], ["Sr", 0.737, 0.5945, 0.6212], ["N", 0.1916, 0.2471, 0.3288], ["N", 0.6721, 0.1013, 0.1384], ["Lu", 0.2722, 0.6355, 0.8194], ["Sr", 0.5573, 0.8006, 0.3126], ["Sr", 0.7997, 0.8178, 0.5098], ["N", 0.9098, 0.7109, 0.6815], ["Sr", 0.153, 0.3576, 0.8062], ["Lu", 0.0344, 0.8374, 0.3462], ["O", 0.6488, 0.9578, 0.4135], ["Sr", 0.3111, 0.6591, 0.4555], ["O", 0.8786, 0.6941, 0.3569], ["Lu", 0.2428, 0.0791, 0.3769], ["O", 0.9651, 0.4328, 0.284], ["O", 0.3625, 0.4409, 0.461], ["Lu", 0.7184, 0.5706, 0.0062], ["O", 0.6739, 0.7489, 0.9782], ["N", 0.1746, 0.8902, 0.0045], ["Sr", 0.9868, 0.9659, 0.0644], ["N", 0.3109, 0.0691, 0.5392], ["O", 0.9057, 0.9423, 0.4064], ["N", 0.9922, 0.0077, 0.6986], ["O", 0.1916, 0.5257, 0.3461], ["N", 0.4932, 0.9217, 0.0652], ["N", 0.8122, 0.8869, 0.1679], ["Lu", 0.8676, 0.0459, 0.8234], ["N", 0.361, 0.4341, 0.8289], ["N", 0.7455, 0.5684, 0.8238], ["O", 0.6928, 0.978, 0.8497], ["Sr", 0.4742, 0.728, 0.9982], ["O", 0.5543, 0.2452, 0.8677], ["Lu", 0.3893, 0.1893, 0.6379], ["Lu", 0.5235, 0.552, 0.221], ["Lu", 0.6275, 0.1181, 0.7657], ["Sr", 0.9036, 0.0884, 0.5353], ["N", 0.395, 0.7598, 0.8065], ["Lu", 0.7462, 0.7883, 0.8206], ["Sr", 0.5985, 0.3066, 0.0715], ["O", 0.2459, 0.5868, 0.644], ["Lu", 0.7691, 0.015, 0.2945], ["O", 0.568, 0.395, 0.2985], ["Lu", 0.1811, 0.3755, 0.4634], ["O", 0.0052, 0.4706, 0.7525], ["O", 0.5546, 0.6142, 0.3862], ["Lu", 0.4919, 0.7421, 0.6564], ["Sr", 0.1489, 0.1187, 0.6523], ["O", 0.0324, 0.4895, 0.5144], ["Lu", 0.0138, 0.8428, 0.7625], ["N", 0.8293, 0.1891, 0.3299], ["Sr", 0.905, 0.3664, 0.6095], ["O", 0.6972, 0.6137, 0.1857], ["O", 0.5136, 0.5647, 0.6291], ["O", 0.9059, 0.611, 0.0204], ["O", 0.3128, 0.1392, 0.7973], ["Sr", 0.1892, 0.1819, 0.12], ["O", 0.541, 0.5067, 0.0244], ["O", 0.6604, 0.7796, 0.6624], ["O", 0.2456, 0.3146, 0.6279], ["Lu", 0.0677, 0.6225, 0.6219], ["Lu", 0.1023, 0.7289, 0.0114], ["Lu", 0.6832, 0.9334, 0.0369], ["O", 0.5049, 0.3276, 0.6053], ["Sr", 0.2904, 0.8807, 0.1783], ["O", 0.031, 0.2441, 0.5148], ["O", 0.1016, 0.6902, 0.8222], ["Sr", 0.5763, 0.44, 0.7956]]}, "structure_after_r2scan": {"lattice_angstrom": [[12.027, 0.141, 0.285], [0.141, 12.051, 0.132], [0.285, 0.132, 12.016]], "sites_fractional": [["O", 0.3808, 0.6987, 0.2243], ["Lu", 0.9976, 0.261, 0.3352], ["Lu", 0.3839, 0.246, 0.9096], ["Lu", 0.3472, 0.464, 0.0095], ["Sr", 0.9972, 0.4307, 0.0928], ["O", 0.0131, 0.2307, 0.1571], ["Sr", 0.282, 0.9395, 0.8363], ["Lu", 0.8386, 0.2087, 0.1332], ["Lu", 0.8558, 0.7063, 0.1808], ["Sr", 0.6704, 0.229, 0.4828], ["O", 0.5432, 0.0907, 0.6034], ["N", 0.2413, 0.6078, 0.0091], ["Lu", 0.0161, 0.5816, 0.3664], ["Lu", 0.2391, 0.6037, 0.1994], ["O", 0.7217, 0.4247, 0.5137], ["O", 0.79, 0.3773, 0.102], ["O", 0.4257, 0.2116, 0.0812], ["O", 0.4362, 0.8158, 0.5016], ["Lu", 0.3591, 0.4507, 0.6458], ["N", 0.06, 0.7012, 0.2048], ["Lu", 0.511, 0.0686, 0.1609], ["Lu", 0.4728, 0.9844, 0.4756], ["O", 0.7759, 0.1725, 0.6802], ["O", 0.897, 0.1394, 0.9736], ["N", 0.8875, 0.888, 0.8979], ["Sr", 0.767, 0.463, 0.3031], ["O", 0.2291, 0.3263, 0.0002], ["Sr", 0.3943, 0.3025, 0.2938], ["O", 0.0831, 0.7237, 0.4699], ["Lu", 0.9191, 0.5947, 0.8403], ["N", 0.4091, 0.0521, 0.3136], ["O", 0.1565, 0.9592, 0.299], ["Lu", 0.545, 0.4661, 0.4739], ["O", 0.3605, 0.4665, 0.185], ["Sr", 0.7397, 0.5923, 0.6308], ["N", 0.194, 0.2491, 0.3385], ["N", 0.688, 0.0972, 0.1393], ["Lu", 0.2698, 0.6383, 0.819], ["Sr", 0.5673, 0.7941, 0.2868], ["Sr", 0.7849, 0.8055, 0.492], ["N", 0.9004, 0.7175, 0.6964], ["Sr", 0.1597, 0.3573, 0.8187], ["Lu", 0.041, 0.8389, 0.3397], ["O", 0.6464, 0.9413, 0.4018], ["Sr", 0.3234, 0.6577, 0.4454], ["O", 0.8495, 0.6612, 0.3579], ["Lu", 0.2456, 0.079, 0.3866], ["O", 0.966, 0.4308, 0.2902], ["O", 0.3618, 0.4403, 0.4623], ["Lu", 0.7123, 0.5709, 0.001], ["O", 0.6755, 0.745, 0.9563], ["N", 0.1764, 0.892, 0.0101], ["Sr", 0.9877, 0.9771, 0.0592], ["N", 0.3088, 0.0647, 0.5485], ["O", 0.9032, 0.9313, 0.405], ["N", 0.9973, 0.0158, 0.7078], ["O", 0.1879, 0.5304, 0.3521], ["N", 0.5218, 0.906, 0.0978], ["N", 0.8189, 0.8775, 0.1697], ["Lu", 0.8652, 0.0621, 0.8267], ["N", 0.3645, 0.4257, 0.8285], ["N", 0.7558, 0.527, 0.8244], ["O", 0.6912, 0.9853, 0.8399], ["Sr", 0.4749, 0.7417, 0.9895], ["O", 0.5572, 0.2402, 0.8606], ["Lu", 0.3882, 0.188, 0.6351], ["Lu", 0.5159, 0.5465, 0.2171], ["Lu", 0.6252, 0.1187, 0.7503], ["Sr", 0.9057, 0.0778, 0.5348], ["N", 0.3883, 0.7644, 0.8034], ["Lu", 0.746, 0.8103, 0.807], ["Sr", 0.6131, 0.3012, 0.0488], ["O", 0.2457, 0.5935, 0.6444], ["Lu", 0.7718, 0.0086, 0.2923], ["O", 0.5719, 0.3945, 0.3044], ["Lu", 0.1818, 0.3823, 0.4645], ["O", 0.0192, 0.4777, 0.7588], ["O", 0.5337, 0.6136, 0.3794], ["Lu", 0.4879, 0.7407, 0.6517], ["Sr", 0.1413, 0.138, 0.6499], ["O", 0.0271, 0.4917, 0.5245], ["Lu", 0.0028, 0.8467, 0.7685], ["N", 0.8337, 0.179, 0.3362], ["Sr", 0.9004, 0.3659, 0.6295], ["O", 0.6851, 0.6212, 0.1782], ["O", 0.5108, 0.5652, 0.6284], ["O", 0.9014, 0.6083, 0.0229], ["O", 0.3128, 0.1433, 0.7984], ["Sr", 0.2018, 0.1844, 0.1352], ["O", 0.5391, 0.5062, 0.0239], ["O", 0.6554, 0.7772, 0.6599], ["O", 0.2416, 0.3184, 0.6306], ["Lu", 0.0673, 0.6246, 0.6241], ["Lu", 0.1021, 0.7328, 0.0153], ["Lu", 0.7034, 0.9285, 0.0377], ["O", 0.5034, 0.3274, 0.6037], ["Sr", 0.3036, 0.8869, 0.1728], ["O", 0.0204, 0.2438, 0.5209], ["O", 0.1036, 0.7052, 0.827], ["Sr", 0.5782, 0.4275, 0.7802]]}, "run_times": ["r²SCAN and HSE06 on the channel's crystal in our DFT code (4 atoms): 11 s on 16 vCPUs (Intel Xeon).", "melt, quench and vibrations of the glass with PET-MAD, 6 runs (100 atoms): 1,639 to 1,878 s each on 4 vCPUs (AMD EPYC).", "r²SCAN relaxation of the glass in our DFT code, 6 runs (100 atoms): 464 to 709 s each on 16 vCPUs (AMD EPYC, Intel Xeon).", "levels of the glass in our DFT code, once with HSE06 and twice with dielectric-dependent PBE0, 6 runs (100 atoms): 553 to 1,160 s each on 16 vCPUs (AMD EPYC, Intel Xeon).", "melt and quench of the insulator on the channel with PET-MAD, 10 runs (282 atoms): 758 to 1,729 s each on 16 vCPUs (AMD EPYC, Intel Xeon).", "r²SCAN relaxation of the stack in our DFT code, 10 runs (372 atoms): 607 to 1,514 s each on 16 vCPUs (AMD EPYC, Intel Xeon)."]}